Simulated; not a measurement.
{"formula": "VOF", "space_group": "C2", "property": "Bader charges", "method": {"name": "r²SCAN+U (U = 1 eV on V), with Bader's analysis of the density", "program": "our DFT code", "known_error": "In our tests on over 100 crystals, our DFT code's and VASP's mean charges of an element differed by 0.01 e in the median, and by about 0.3 e at most, in perchlorates, where our DFT code's match a calculation with all the electrons."}, "notes": ["A Bader charge is not an oxidation state: in a salt it's usually smaller, and in an alloy it also counts how the atoms share the space.", "Our own script averages the atoms' charges, and gives any maximum of the density on a bond between two like atoms of a non-metal or metalloid to those atoms.", "The remaining notes are on the crystal's structure and ground state.", "In our tests on oxides, the gap in r²SCAN with a U missed measured ones by 0.5 eV on average, and was about as often too wide as too narrow.", "r²SCAN+U can choose the wrong magnetic order, or give one to a crystal that really has none."], "values": {"mean_charges_e": {"V": 2.0, "O": -1.22, "F": -0.78}, "mean_basin_volumes_Å3": {"V": 8.2, "O": 12.9, "F": 11.9}}, "structure": {"cell": {"a": 6.538, "b": 6.564, "c": 12.294, "beta": 90.05}, "sites": [["V", "2a", 0, 0, 0], ["V", "2b", 0, 0.0611, 0.5], ["V", "4c", 0.0009, 0.061, 0.2492], ["V", "4c", 0.03, 0.5223, 0.6254], ["V", "4c", 0.0303, 0.5311, 0.1247], ["O", "2a", 0, 0.7124, 0], ["O", "2b", 0, 0.3448, 0.5], ["O", "4c", 0.0014, 0.3474, 0.2492], ["O", "4c", 0.1818, 0.0298, 0.8755], ["O", "4c", 0.185, 0.0367, 0.3745], ["F", "2a", 0, 0.3212, 0], ["F", "2b", 0, 0.7381, 0.5], ["F", "4c", 0.0017, 0.74, 0.2499], ["F", "4c", 0.2098, 0.0291, 0.1249], ["F", "4c", 0.211, 0.0527, 0.6254]], "relaxed_in": "r²SCAN+U (U = 1 eV on V)", "starting_structure": "a calculated one from the Alexandria database"}, "ground_state": {"method": "r²SCAN+U", "program": "our DFT code", "energy_above_hull_meV_per_atom": 7, "magnetic_order": "ferromagnetic"}, "notes_on_the_results": {"notes": ["The remaining notes are on the crystal's structure and ground state.", "The crystal lies 7 meV per atom above another structure of this formula, one from our own calculations in space group Pmn2_1."]}, "run_times": {"this_property": ["Our DFT code, r²SCAN+U single point with Bader charges (24 atoms, 144 k-points, spin-polarised): 63 s on 16 vCPUs (AMD EPYC)."]}}